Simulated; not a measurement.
{"formula": "CdF2", "space_group": "Fm-3m", "property": "sound speeds, the Debye temperature, and rough estimates of the thermal conductivity", "method": {"name": "Christoffel's equation for sound, starting from the crystal as relaxed in revPBE+D3", "program": "dft", "run_in": "revPBE+D3", "by_quantity": ["Debye temperature, longitudinal speed of sound, transverse speed of sound: revPBE+D3, from the elastic constants"], "in_general": "The elastic constants, from strained cells in the ground state's own method, give the speeds and the Debye temperature. Cahill's model gives the conductivity of a glass, and Slack's formula a rough one for the crystal, with no scattering calculated and the anharmonicity guessed from Poisson's ratio. In our test on 51 measured crystals, with r²SCAN's elastic constants, Slack's was typically off by a factor of 2.6, either way. The ground state's own program gives the stresses. Our own scripts fit the elastic constants to them, and apply the published formulas."}, "structure": {"cell": {"a": 5.476}, "sites": [["Cd", "4a", 0, 0, 0], ["F", "8c", 0.25, 0.25, 0.25]], "relaxed_in": "revPBE+D3", "starting_structure": "a measured one from the Crystallography Open Database"}, "values": {"longitudinal_sound_speed_of_a_polycrystal_in_km/s": 4.59, "shear_sound_speed_of_a_polycrystal_in_km/s": 2.11, "Debye_mean_of_the_sound_speeds_in_km/s": 2.31, "highest_sound_speed_in_any_direction_in_km/s": 5.15, "lowest_sound_speed_in_any_direction_in_km/s": 1.67, "acoustic_impedance_of_a_polycrystal_in_MRayl": 27.9, "Debye_temperature_from_the_elastic_constants_in_K": 288, "least_lattice_thermal_conductivity_at_300_K_by_Cahill's_model_in_W/(m_K)": 0.78, "lattice_thermal_conductivity_at_300_K_by_Slack's_formula_in_W/(m_K)": 2.7}, "notes_on_the_results": {"notes": ["Sound, from the elastic constants by the DFT code's revPBE+D3: in a polycrystal 4.59 km/s lengthwise and 2.11 in shear, from a bulk modulus of 92.0 GPa, a shear modulus of 27.2 GPa and a density of 6.08 g/cm³. Its acoustic impedance is 27.9 MRayl.", "The three waves' speeds in km/s are 5.15, 1.67 and 1.67 along a. Over all directions they range from 1.67 to 5.15.", "Debye temperature: 288 K, from a mean speed of 2.31 km/s, which is over the single crystal's directions and weights the slowest waves most.", "Cahill's model gives 0.78 W/(m K) at 300 K for the conductivity that its lattice would have as a glass, which is roughly the least that it could have.", "Slack's formula gives 2.7 W/(m K) at 300 K, for 3 atoms in the primitive cell and a Grüneisen parameter of 2.27, which is only guessed from Poisson's ratio, 0.37. No scattering of phonons was calculated."]}, "run_times": {"this_calculation": ["revPBE+D3 relaxation in a fixed cell for the elastic constants, 2 runs (3 atoms, 432 k-points, 3 steps): 2 to 4 s each on 4 vCPUs (Intel Xeon)."]}}